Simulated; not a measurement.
{"formula": "AmBr2", "space_group": "Pnma", "property": "refractive index and optical absorption", "method": {"name": "r²SCAN+rVV10 by independent particles, moved to HSE06's gap, without excitons, local fields, phonons or spin–orbit coupling", "program": "dft", "known_error": "In our test on PbTe, whose gap spin–orbit coupling nearly closes, this method falsely made it a solar cell of 28% efficiency."}, "notes": ["The onsets share the error of HSE06's gap. We have no test on such magnets, and in our tests on four magnetic dioxides of actinides HSE06 missed the measured gap by 0.3 eV on average.", "The remaining notes are on the crystal's structure and ground state.", "Nearly all the compounds of Am from which the hull is built are copies of like elements' compounds, so a missing competing phase is likelier than usual.", "In our tests against measurement, r²SCAN bound trivalent americium too weakly, by about 0.8 eV for each Am atom, and tetravalent by 0.4. So it can make americium divalent where it really isn't.", "r²SCAN puts the filled 5f levels of americium too high and the empty ones too low, so the real gap may be much wider than r²SCAN's, as it was by 1.5 to 2 eV in our tests of three dioxides.", "With spin–orbit coupling a gap in r²SCAN+rVV10 is usually too narrow, so it needn't be nearer the real one than the gap without.", "r²SCAN+rVV10 can choose the wrong magnetic order, or give one to a crystal that really has none."], "caution": "Some of these results are doubtful; see the notes after them.", "structure": {"cell": {"a": 11.178, "b": 4.524, "c": 7.687}, "sites": [["Am", "4c", 0.1739, 0.25, 0.1329], ["Br", "4c", 0.3822, 0.25, 0.8811], ["Br", "4c", 0.3933, 0.25, 0.3755]], "relaxed_in": "r²SCAN+rVV10", "starting_structure": "a guess, made by putting other elements into another crystal's structure, with its cell estimated from like compounds, by learned potentials and a fit to DFT's volumes"}, "values": {"refractive_index_at_long_wavelengths": 2.07, "electronic_permittivity": 4.27, "refractive_index_at_589_nm": 2.25, "refractive_index_at_589_nm_by_polarisation": {"along a": 2.19, "along b": 2.3, "along c": 2.25}, "birefringence_at_long_wavelengths": 0.043, "birefringence_at_589_nm": 0.106, "abbe_number": null, "onset_of_direct_absorption_at_1_per_μm_eV": 2.49, "onset_above_band_gap_eV": 0.23, "onset_of_direct_absorption_at_10_per_μm_eV": 2.6, "direct_absorption_at_589_nm_per_μm": 0, "efficiency_of_an_ideal_solar_cell_0.5_μm_thick_by_direct_absorption_percent": 12.0}, "ground_state": {"method": "r²SCAN+rVV10", "program": "dft", "energy_above_hull_meV_per_atom": 15, "magnetic_order": "ferromagnetic"}, "notes_on_the_results": {"notes": ["Spin–orbit coupling takes much of r²SCAN+rVV10's gap, so this spectrum, which lacks it, may be far from the real one.", "Every transition is moved up by 1.22 eV, which makes the least direct gap 2.27 eV, as in HSE06. That is also its band gap.", "The transition across r²SCAN+rVV10's least direct gap, at Γ, is forbidden or nearly so: its Kane energy 2|p|²/m is under 0.01 eV. No transition at that point up to 3.0 eV higher has a mean Kane energy of 1 eV.", "The polarisations' onsets lie close together: their spread, from where one reaches 1 per μm to where all do, is 0.03 eV.", "Up to 9 eV, the mean ε₂, smoothed by 0.1 eV, has peaks of 2.7 at 3.0 eV, 1.5 at 4.4 eV and 1.2 at 5.5 eV.", "The mean index rises by 0.4814 from 656 to 486 nm, for an Abbe number of 2.6, which doesn't count, since the crystal absorbs at or near those wavelengths.", "Sunlight (AM1.5G) offers 9.5 mA/cm² above the band gap of 2.27 eV, of which a film 500 nm thick on a mirror, with no reflection at its front, absorbs 6.7. With only the radiative loss of a perfect absorber with that gap, a film's efficiency would be 12.0%. That is as uncertain as the absorption near the edge.", "The shift exceeds the gap that it corrects, so the strength of the absorption near the edge is uncertain. Where that absorption is strong, the index is uncertain too, even at long wavelengths. In a magnet one shift for all transitions is crude, and those within an ion's own shell, which colour many such crystals, are missing. If p, d or f levels of Am form a band edge, spin–orbit coupling mixes them, which can brighten a weak or forbidden transition, though not one that parity forbids. r²SCAN+rVV10 misplaces the f levels of Am, so the transitions from or to them are unreliable.", "Spin–orbit coupling, which is left out, narrows the band gap by an estimated 0.49 eV, and may move the onsets by as much. The absorption at 589 nm could then be much stronger. A solar cell's efficiency could be far from this one.", "The remaining notes are on the crystal's structure and ground state.", "The crystal lies 15 meV per atom above another structure of this formula, one built by analogy with a form of EuBr₂, in space group P4/n."]}, "run_times": {"this_property": ["HSE06 single point with band energies (12 atoms, 30 k-points, bands at 7 k-points, spin-polarised): 6.5 min on 16 vCPUs (Intel Xeon).", "r²SCAN+rVV10 single point with independent-particle optics, 2 runs (12 atoms, 96 k-points, spin-polarised): 46 s (1 k-point for the optics, 68 empty bands) and 12 min (116 empty bands, k·p interpolation between the k-points) on 16 vCPUs (Intel Xeon).", "Together these used 5.2 vCPU-hours."]}}